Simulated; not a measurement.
{"formula": "Cu4AgSb", "space_group": "F-43m", "property": "relaxed structure and formation energy", "method": {"name": "r²SCAN", "program": "dft", "known_error": "On alloys and other crystals with few anions or none in our tests, it missed measured formation enthalpies by 0.05 eV per atom and volumes by 1.5% on average. Its competing phases and elements may have used any of our builds. Put on one zero, their energies agreed within 0.13 meV per atom in nine of ten, but about one magnetic run in fifty ended in another state."}, "notes": ["A learned potential took the relaxation's first steps, and DFT finished it. No distortion of lower symmetry was looked for, except any that an order of spins or orbitals brings, so the crystal may be unstable against one.", "The values with spin–orbit coupling rest on a further run, with no atom moved. All the others leave it out.", "The hull is built from a list of measured and predicted phases of these elements, in the same method. Most of those were relaxed by a learned potential and then loosely by DFT, which in a few left the potential's cell as it was.", "In our tests the cohesive energies of 22 transition metals missed by 0.4 eV per atom on average, and a compound carries its elements' errors in proportion.", "The states at the Fermi level are averaged over about 0.1 eV.", "The formation energy is relative to fcc Cu, fcc Ag and rhombohedral Sb.", "Our list of phases has no other structure of this formula, so none was compared."], "structure": {"cell": {"a": 7.013}, "sites": [["Cu", "16e", 0.6255, 0.6255, 0.6255], ["Ag", "4a", 0, 0, 0], ["Sb", "4c", 0.25, 0.25, 0.25]], "relaxed_in": "r²SCAN", "before_relaxation": {"source": "a calculated one from the Alexandria database", "space_group": "F-43m", "cell": {"a": 7.108}, "sites": [["Cu", "16e", 0.6255, 0.6255, 0.6255], ["Ag", "4a", 0, 0, 0], ["Sb", "4c", 0.25, 0.25, 0.25]]}}, "values": {"formation_energy_eV_per_atom": 0.074, "energy_above_hull_meV_per_atom": 74, "cohesive_energy_eV_per_atom": 3.42, "band_gap_eV": 0.0, "states_at_fermi_level_per_eV_per_atom": 0.13, "unenhanced_sommerfeld_coefficient_mJ_per_K2_per_mol_of_atoms": 0.31, "density_g_per_cm3": 9.32, "volume_Å3_per_atom": 14.37, "magnetic_order": "none", "formation_energy_with_spin_orbit_eV_per_atom": 0.077, "band_gap_with_spin_orbit_eV": 0.0, "states_at_fermi_level_with_spin_orbit_per_eV_per_atom": 0.13, "dimensions_of_bonding": 3, "is_polar": false, "nearest_neighbours_Å": {"Cu–Cu": 2.47, "Cu–Ag": 2.91, "Cu–Sb": 2.91}, "neighbours": {"Cu": "6 Cu (3 at 2.47 and 3 at 2.49 Å), 3 Ag at 2.91 Å and 3 Sb at 2.91 Å [icosahedron]", "Ag": "12 Cu at 2.91 Å and 4 Sb at 3.04 Å", "Sb": "12 Cu at 2.91 Å and 4 Ag at 3.04 Å"}, "lowest_mixture_of_other_formulas": [{"formula": "Cu", "share_of_atoms": 0.667}, {"formula": "Ag", "share_of_atoms": 0.167}, {"formula": "Sb", "share_of_atoms": 0.167}], "energy_above_that_mixture_meV_per_atom": 74}, "notes_on_the_results": {"notes": ["No lower state came from starting with parallel spins.", "Its electrons could fill whole bands, but these overlap the next by at least 1.38 eV."]}, "run_times": {"relaxation_and_ground_state": ["The learned potential PET-MAD, first guess at the structure, which DFT may not use (6 atoms): 11 s on 4 vCPUs (Intel Xeon).", "r²SCAN single point, 5 runs (6 atoms): from 6 s (7×7×7 k-mesh, light settings) to 11 s (1,024 k-points) on 4 vCPUs, summing to 38 s.", "r²SCAN relaxation (6 atoms, 432 k-points, 5 steps): 9 s on 4 vCPUs (Intel Xeon).", "r²SCAN single point with band energies (6 atoms, 8×8×8 k-mesh, bands at 96 k-points): 12 s on 4 vCPUs (AMD EPYC).", "r²SCAN single point with density of states (6 atoms, 6×6×6 k-mesh, 12×12×12 k-mesh for the density of states): 8 s on 4 vCPUs (AMD EPYC).", "r²SCAN+SOC single point with density of states (6 atoms, 6×6×6 k-mesh, 12×12×12 k-mesh for the density of states): 10 s on 16 vCPUs (AMD EPYC).", "Together these used 7.9 vCPU-minutes."]}}